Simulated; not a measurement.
{"formula": "FeSi2", "space_group": "P4/mmm", "property": "Raman spectrum", "method": {"name": "harmonic modes at Γ, from force constants by displacements in r²SCAN", "program": "The DFT code, with our own scripts for the modes and their symmetries", "known_error": "In our tests on 8 metals, half of 23 measured Raman lines were met within 2.1%, but three were 13 to 15% off."}, "notes": ["Only a few kinds of bond are examined in naming a mode's motion, so it may also stretch others.", "The lines' areas aren't calculated.", "Scattering by magnons is left out.", "The k-points can move a metal's low modes far: in our tests a denser mesh raised one by half in one metal, and made a large imaginary one real in another.", "The remaining notes are on the crystal's structure and ground state.", "A real form can lie above another if it is made at high pressure or temperature. DFT can also misrank two forms, as r²SCAN puts rutile above anatase, and hcp Co above bcc.", "r²SCAN puts the magnetic metals Cr, Fe and Co too low in energy beside many of their compounds, so one that has been made can seem unstable, most of all where that element is among its competing phases."], "caution": "Some of these results are doubtful; see the notes after them.", "values": {"lines_allowed_by_symmetry": 2, "strongest_line_cm-1": null, "strongest_line_percent_of_area": null, "strongest_line_efficiency_1e-9_per_cm_per_sr": null, "total_efficiency_1e-9_per_cm_per_sr": null, "lines": [{"frequency_cm-1": 240, "symmetry": "Eg", "kinetic_energy_and_motion": "Si 100%"}, {"frequency_cm-1": 559, "symmetry": "A1g", "kinetic_energy_and_motion": "Si 100%; stretches Si–Si"}], "optical_modes_by_where_symmetry_allows_them": {"Raman": "A1g + Eg", "infrared": "A2u + Eu"}}, "structure": {"cell": {"a": 2.684, "c": 5.102}, "sites": [["Fe", "1a", 0, 0, 0], ["Si", "2h", 0.5, 0.5, 0.2708]], "relaxed_in": "r²SCAN", "starting_structure": "a calculated one from the Materials Project"}, "ground_state": {"method": "r²SCAN", "program": "dft", "energy_above_hull_meV_per_atom": 71, "magnetic_order": "ferromagnetic", "kind_of_order_is_decided_in_this_method": false}, "notes_on_the_results": {"notes": ["In r²SCAN the crystal has no gap, so any laser would be in resonance.", "A separate calculation of its harmonic spectrum, by frozen waves, found no imaginary mode at its own wavevectors.", "The remaining notes are on the crystal's structure and ground state.", "The crystal lies 71 meV per atom above another structure of this formula, a measured one (COD 2106045) in space group Cmce.", "The magnetic order is undecided, since the lowest states are too close to rank with confidence. DFT often gives a metal weak moments that the real one lacks, so this one's may not be real."]}, "run_times": {"this_property": ["r²SCAN finite-difference Γ-point phonons with their ground state (3 atoms, 5,202 k-points, spin-polarised): 59 s on 16 vCPUs (AMD EPYC)."]}}